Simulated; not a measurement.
{"formula": "Mg3ZnO4", "space_group": "P4/mmm", "property": "Seebeck coefficient against doping and temperature", "of": {"carriers": "electrons"}, "method": {"name": "Boltzmann equation at a constant relaxation time, on r²SCAN's bands with spin–orbit coupling", "program": "The DFT code and BoltzTraP2 26.3.1", "known_error": "In our only tests with gaps over 1 eV in r²SCAN, on three oxides and TiCoSb, whose gaps reach 2.2 eV, it fell short of all 14 measured coefficients, typically by a third. Our checks add no k-points between the lines that a note describes, so a value can occasionally be off by several times what they show, above all where many bands cross near an edge, as in a supercell."}, "notes": ["Each mass is that of one parabolic band with as many electrons and the same conductivity or Seebeck coefficient.", "The values without an axis are for grains of all orientations side by side.", "While one sign of carrier conducts, the coefficient depends on how the relaxation time changes with energy, and not on its length. The second set of values has scattering in proportion to the density of states, which in doped crystals missed measurements by more, nearly always falling short, and sometimes had the wrong sign.", "The highest power factor is sought among the dopings of 10¹⁷ to 10²¹ per cm³ that give the coefficient the carriers' own sign, and leave the Fermi level within 0.5 eV of the gap.", "Doping only moves the Fermi level in the static crystal's bands, which is crude at 10²¹ per cm³. Phonon drag and polarons are left out, and whether the crystal can be so doped or so heated isn't calculated.", "The remaining notes are on the crystal's structure and ground state.", "The gap in r²SCAN is typically 20 to 30% too narrow, by our tests."], "caution": "Some of these results are doubtful; see the notes after them.", "structure": {"cell": {"a": 2.987, "c": 8.439}, "sites": [["Mg", "1a", 0, 0, 0], ["Mg", "2h", 0.5, 0.5, 0.2505], ["Zn", "1b", 0, 0, 0.5], ["O", "1c", 0.5, 0.5, 0], ["O", "1d", 0.5, 0.5, 0.5], ["O", "2g", 0, 0, 0.2476]], "relaxed_in": "r²SCAN", "starting_structure": "a calculated one from the Alexandria database"}, "values": {"net_doping_per_cm3": [1e+18, 1e+19, 1e+20, 1e+21], "seebeck_coefficient_microvolt_per_K": {"300 K": [-358, -173, -50, null], "600 K": [-449, -255, -95, null], "900 K": [-503, -307, -132, null]}, "seebeck_coefficient_with_scattering_by_density_of_states_microvolt_per_K": {"300 K": [-313, -133, -29, null], "600 K": [-400, -209, -60, null], "900 K": [-451, -256, -88, null]}, "seebeck_coefficient_by_axis_microvolt_per_K": {"a": {"300 K": [-359, -173, -51, null], "600 K": [-450, -257, -97, null], "900 K": [-505, -310, -135, null]}, "c": {"300 K": [-357, -172, -48, null], "600 K": [-446, -252, -90, null], "900 K": [-497, -301, -124, null]}}, "conductivity_over_relaxation_time_1e18_per_ohm_m_s": {"300 K": [0.079, 0.78, 7.2, null], "600 K": [0.076, 0.76, 7.1, null], "900 K": [0.073, 0.73, 6.9, null]}, "conductivity_over_relaxation_time_by_axis_1e18_per_ohm_m_s": {"a": {"300 K": [0.082, 0.81, 7.6, null], "600 K": [0.079, 0.79, 7.5, null], "900 K": [0.077, 0.77, 7.3, null]}, "c": {"300 K": [0.073, 0.72, 6.5, null], "600 K": [0.07, 0.69, 6.3, null], "900 K": [0.066, 0.65, 6.0, null]}}, "fermi_level_above_the_conduction_band_bottom_eV": {"300 K": [-0.04, 0.03, 0.21, null], "600 K": [-0.14, -0.01, 0.2, null], "900 K": [-0.26, -0.07, 0.18, null]}, "conductivity_mass_in_electron_masses": {"300 K": [0.36, 0.36, 0.39, null], "600 K": [0.37, 0.37, 0.4, null], "900 K": [0.38, 0.39, 0.41, null]}, "seebeck_mass_in_electron_masses": {"300 K": [0.35, 0.35, 0.36, null], "600 K": [0.35, 0.35, 0.36, null], "900 K": [0.36, 0.36, 0.37, null]}, "highest_power_factor_over_relaxation_time_1e10_W_per_m_K2_s": {"300 K": 2.4, "600 K": 6.7, "900 K": 12}, "doping_at_that_power_factor_per_cm3": {"300 K": 2e+19, "600 K": 5e+19, "900 K": 9e+19}, "seebeck_coefficient_at_that_power_factor_microvolt_per_K": {"300 K": -131, "600 K": -135, "900 K": -137}, "gap_of_these_bands_eV": 3.37}, "ground_state": {"method": "r²SCAN", "program": "dft", "energy_above_hull_meV_per_atom": 24, "magnetic_order": "none"}, "notes_on_the_results": {"notes": ["The bands have a gap of 3.37 eV, against a gap of 3.37 eV without spin–orbit coupling.", "Within 0.3 eV of their bottom, the conduction bands have minima at Γ (one valley).", "The sums count the calculated bands' states within 1.2 eV of the band edges, with BoltzTraP2's limit on the Fermi function's argument (fd._FD_XMAX) set to 60. For the second set, our script finds the mean squared velocity at each energy in bins of 0.005 meV, on up to eight randomly shifted k-meshes.", "BoltzTraP2 interpolated the bands from 404 k-points that symmetry leaves distinct, and misses further points near the edges by about 1 meV. The crystal's lattice planes lie up to 8.4 Å apart, so each k-point near a band edge was put on a line of 12 across the zone, at right angles to those planes. As a check, the sums were repeated with lines of half as many, and with a Fourier series that is smoother from one line to the next, each time with other random shifts. That changes the given tables of Seebeck coefficients and conductivities by 1% or less, with a coefficient's size taken as at least 86 μV/K and at most 500.", "A null Seebeck coefficient at one doping is where the Fermi level would lie over 0.5 eV beyond the gap, which wasn't calculated."]}, "run_times": {"this_property": ["r²SCAN+SOC single point with band energies, 3 runs (8 atoms, 128 k-points): from 7 s (bands at 60 k-points) to 8 s (bands at 101 k-points) on 16 vCPUs (AMD EPYC), summing to 22 s.", "r²SCAN+SOC single point with band energies (8 atoms, 128 k-points, bands at 192 k-points): 77 s on 4 vCPUs (Intel Xeon).", "BoltzTraP2, band interpolation and Boltzmann transport, 3 runs (8 atoms, 4 bands): from 14 s to 16 s (both of those: 404 irreducible k-points) on 4 vCPUs (AMD EPYC), summing to 45 s.", "BoltzTraP2, band interpolation and search for valleys (8 atoms, 4 bands, 218 irreducible k-points): 3 s on 4 vCPUs (Intel Xeon).", "Together these used 14 vCPU-minutes."]}}